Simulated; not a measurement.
{"formula": "La2Pd6P3", "space_group": "P-62m", "property": "orbital make-up of the electronic states", "method": {"name": "r²SCAN, with Löwdin's projections of the states", "program": "our DFT code", "known_error": "In our tests on 61 crystals, our DFT code and VASP agreed within 0.05 eV on a centre and 1 point on a share nine times in ten, but another choice of orbitals often changes a share by 10 to 60% of itself, and typically moves a centre by 0.1 eV, or by 0.3 for an early metal's d and 0.7 for a metal's p."}, "notes": ["Our DFT code projects the states on free atoms' orbitals, made orthogonal by Löwdin's method, and our own script averages over energy, so counts and shares are approximate.", "A shell's centre is the mean energy of the middle 80% of its filled states, over all its element's atoms, and its marks are the means around their 10% and 90% points. Its count includes its share of the bonds, so a formally empty shell has one too.", "Energies are from the Fermi level, and states are counted down to −12 eV, or −17 for La 5d and P 3p. A shell may have gaps between its marks, so its centre is a mean and needn't be a level. Weight in a distant band can pull a mark far out, and the centre too.", "Densities of states are of both spins, and are converged to about 5%, except beside narrow peaks and in dips. Those at the Fermi level are averaged over about 0.1 eV, so beside a steep edge they take in its tail.", "The rest of the states lies in shells that aren't named, such as most elements' outer s, or in no orbital, as between the atoms. Most metals' empty p shells aren't projected on, so their neighbours' counts and shares take in part of that weight.", "The d shell of La is wide enough to take in part of the neighbours' states, so its weight in the filled states and at the Fermi level can be too high.", "The f shell of La is empty in the free atom, so its count is mixed in from other states, and its weight in the filled states and at the Fermi level depends much on the projection."], "structure": {"cell": {"a": 7.368, "c": 4.246}, "sites": [["La", "2c", "1/3", "2/3", 0], ["Pd", "3f", 0.2115, 0, 0], ["Pd", "3g", 0.6897, 0, 0.5], ["P", "3g", 0.3594, 0, 0.5]], "relaxed_in": "r²SCAN", "starting_structure": "a calculated one from the Alexandria database"}, "values": {"filled_shells": {"La 5d": {"electrons_per_atom": 2.1, "centre_eV": -3.17, "lower_mark_eV": null, "upper_mark_eV": -0.6}, "La 4f": {"electrons_per_atom": 0.2, "centre_eV": -2.5, "lower_mark_eV": -5.5, "upper_mark_eV": -0.5}, "Pd 4d": {"electrons_per_atom": 9.2, "centre_eV": -3.47, "lower_mark_eV": -5.4, "upper_mark_eV": -1.7}, "P 3p": {"electrons_per_atom": 3.6, "centre_eV": -4.3, "lower_mark_eV": -6.1, "upper_mark_eV": -1.0}}, "states_at_the_fermi_level_per_eV_per_atom": 0.37, "mean_states_per_eV_per_atom_in_ranges_from_the_fermi_level": {"−1.5 to 0 eV": 0.47, "−0.3 to 0 eV": 0.31, "0 to 0.3 eV": 0.53, "0 to 1.5 eV": 0.48}, "shares_at_the_fermi_level_percent": {"Pd 4d": 38, "P 3p": 27, "La 5d": 17, "La 4f": 2, "the rest": 15}, "states_at_the_fermi_level_per_eV_per_atom_of_its_element": {"La 5d": 0.36, "La 4f": 0.049, "Pd 4d": 0.26, "P 3p": 0.37}}, "ground_state": {"method": "r²SCAN", "program": "our DFT code", "energy_above_hull_meV_per_atom": 25, "magnetic_order": "none"}, "notes_on_the_results": {"notes": ["Part of La 5d lies far down, among the s bands, which pull its lower mark down to −8.2 eV, so that isn't given as a value.", "Within 1.5 eV of the Fermi level the density of states, per eV and atom and averaged over about 0.1 eV, is highest (0.77) at −1.45 eV. Within 1.5 eV of the Fermi level it is lowest (0.27) at −0.60 eV."]}, "run_times": {"this_property": ["Our DFT code, r²SCAN single point with density of states (11 atoms, 324 k-points, 1,936-point k-mesh for the density of states): 30 s on 16 vCPUs (AMD EPYC)."]}}